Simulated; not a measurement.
{"formula": "Li2PbGeS4", "space_group": "I-42m", "property": "the band gap in LAK, TASK, mTASK or HLE17, semilocal stand-ins for a hybrid", "method": {"name": "a meta-GGA made for gaps, starting from the crystal as relaxed in r²SCAN", "program": "VASP 6.6.1", "settings": {"functional": "HLE17"}, "run_in": "HLE17", "in_general": "Each meta-GGA is self-consistent on the ground state's structure and magnetic order, without spin–orbit coupling. In our tests against measured gaps, mean errors for s–p semiconductors and wide-gap insulators were: TASK +0.1 and −0.5 eV, mTASK +0.4 and +0.5, LAK −0.2 and −2.4, HLE17 −0.3 and −1.7, and r²SCAN −0.6 and −2.5. All were low for oxides with empty d shells, and TASK averaged −0.7 in oxides and fluorides. VASP gives the levels, and our own scripts find the band edges. Any check in GPAW calls Libxc through a wrapper of our own for LAK and HLE17, and makes some of its PAW files afresh.", "caveats": ["HLE17's authors scaled its exchange and correlation empirically, partly to match semiconductors' measured band gaps, and this crystal may have been among those used."]}, "values": {"band_gap_in_HLE17_in_eV": 2.89, "excess_of_the_least_direct_gap_over_the_band_gap_in_HLE17_in_eV": 0.06}, "structure": {"cell": {"a": 6.523, "c": 7.871}, "sites": [["Li", "4d", 0, 0.5, 0.25], ["Pb", "2a", 0, 0, 0], ["Ge", "2b", 0, 0, 0.5], ["S", "8i", 0.197, 0.197, 0.3388]], "relaxed_in": "r²SCAN", "starting_structure": "a measured one from the Crystallography Open Database"}, "notes_on_the_results": {"notes": ["Band gap in HLE17, by VASP, on the structure that r²SCAN gave: 2.89 eV, indirect, from the zone-boundary point k = (0.5, 0, 0.5) to a point near k = (0.29, 0.29, 0.57). The least direct gap is 2.95 eV, at a point near k = (0.69, 0, 0.17). Here k is in the reciprocal axes of the conventional cell.", "Band gap in r²SCAN itself, by our DFT code in the ground state: 2.64 eV, indirect, from the zone-boundary point k = (0.5, 0, 0.5) to a point near k = (0.29, 0.29, 0.57)."]}, "run_times": {"this_calculation": ["VASP, HLE17 ground state and band-edge search (8 atoms, 75 k-points): 1.9 min on 16 vCPUs (Intel Xeon)."]}}